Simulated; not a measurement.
{"material": "Al0.67Sc0.33N with B on 2.08% of the cation sites, stress-free", "series": ["Wurtzites with 1 B on cation sites, in a cell of 48 formula units, stress-free: the host changes", "Al0.67Sc0.33N with 1 X on cation sites, in a cell of 48 formula units, stress-free: the element X changes", "Al0.67Sc0.33N with n B on cation sites, in a cell of 48 formula units, stress-free: the number n changes"], "method": "Plane-wave PAW DFT in our DFT code, with static nuclei, in a neutral periodic cell of 48 formula units, Al31Sc16BN48. Structures were searched with the learned potential PET-MAD, which also proposed the steps, and relaxed on r²SCAN+rVV10's forces at the k-point (¼, ¼, ¼). Values in r²SCAN, PBEsol and LDA are each relaxed again in that functional, on its own lattice, and HSE06's are single points on the r²SCAN+rVV10 structures. Energies, gaps and charges are taken on four k-points that include Γ, after a search for lower electronic states, which also tries spin in the main method, and in the others if the gap is narrow. A gap is between the last filled and the first empty level there, a defect's included. The smooth cutoff is centred at 570 eV, or 510 eV in HSE06. The cell's size and c/a are free, and it keeps its hexagonal shape. The cations are in one fixed quasi-random arrangement. Coordinations are Hoppe's effective ones, with their weighted bond lengths. The dopants' and vacancies' sites aren't searched again in the reversed state, so it can differ in energy. Uniform reversal is a climbing elastic band on which the columns of atoms along c are held in step. The atoms are otherwise free. A barrier is its top over the starting state. That top wasn't tested for a second unstable direction, so a lower way may lie beside it. The polarisation is half the charge that a reversal moves along c, by Berry phases. Those phases, and the images' and the reversed state's energies, are at (¼, ¼, ¼). The steepest slope is the field along c at which the band's own path would run downhill throughout. Nothing is relaxed in a field, so it only estimates the intrinsic coercive field. Real films switch by nuclei and moving walls, at lower fields. The free path holds no atoms, and its barrier depends on the cell's size. It was searched with PET-MAD, on which its way between the saddles rests. The other methods have only the saddle that is highest in the main one.", "known_errors": ["The checks against measurements give mean differences, for r²SCAN+rVV10 unless another method is named. Our marks were set beforehand. A value's is in brackets, and changes between compositions or stresses have to be within 50% of their size, with 80% going the right way.", "The polarisation, against the remanent one of AlScN, AlBN, AlYN, AlGdN, GaScN and ZnMgO films: 7% off on 15 values (mark 10%); the changes are 37% off; 6 of 6 go the right way. This met our marks.", "The steepest slope of a uniform reversal's energy against its polarisation, in stress-free cells, against alloy films' coercive fields: 4.0 times as large on 9 values (mark 50%). This missed our marks. In clamped AlScN it's 6 times. Films switch by nuclei and moving walls.", "That slope's relative changes, against those of coercive fields: the changes are 39% off; 12 of 14 go the right way. This met our marks.", "Barriers have no measured values. Other dopants weren't checked, nor the effects of vacancies.", "VASP's r²SCAN+rVV10 differs by 1% on 6 barriers (of 228 meV per formula unit on average).", "In undoped crystals, on 24 barriers (of 409 meV per formula unit on average), the differences from the RPA are 3% for r²SCAN+rVV10, 4% for r²SCAN, 8% for PBEsol, 4% for LDA and 2% for HSE06.", "The free path is searched twice, the second time harder, and the lower sound one is kept. ", "Our DFT code warns that the Berry phases' mesh is coarse, but 2×2×4 k-points changed 7 polarisations by 0.2% at most.", "Another quasi-random arrangement of the dopants changed 12 uniform barriers by 4% on average, and 19 meV per formula unit at most."], "starting_state": {"r²SCAN+rVV10": {"a_A": 3.262, "c_A": 4.958, "c_over_a": 1.52, "mean_u": 0.3963, "least_and_most_buckling_of_a_column_A": [0.3, 0.81], "volume_per_cation_site_A3": 22.85, "by_element": {"Al": {"coordination": 4.0, "bond_A": 1.905, "bader_charge_e": 2.49}, "Sc": {"coordination": 4.0, "bond_A": 2.078, "bader_charge_e": 1.88}, "B": {"coordination": 3.0, "bond_A": 1.518, "bader_charge_e": 2.24}, "N": {"coordination": 3.6, "bond_A": 1.916, "bader_charge_e": -2.28}}}, "gap_eV": {"r²SCAN+rVV10": 3.25, "HSE06": 4.1}}, "uniform_reversal": {"by the layered hexagonal structure": {"motion": "Each buckled layer flattens, and buckles the other way.", "barrier_meV_per_formula_unit": {"r²SCAN+rVV10": 95.3, "r²SCAN": 104.5, "PBEsol": 65.5, "LDA": 58.8, "HSE06": 94.2}, "polarisation_uC_per_cm2": {"r²SCAN+rVV10": 109.6, "r²SCAN": 110.4, "PBEsol": 107.5, "LDA": 107.6}, "steepest_slope_as_a_field_there_and_back_MV_per_cm": {"r²SCAN+rVV10": [15.4, 13.9], "r²SCAN": [16.4, 14.9], "PBEsol": [11.7, 10.5], "LDA": [11.0, 10.1]}, "reversed_state's_energy_meV_per_formula_unit": {"r²SCAN+rVV10": 5.0, "r²SCAN": 5.7, "PBEsol": 3.0, "LDA": 2.3}, "r²SCAN+rVV10": {"anions'_mean_travel_against_the_cations_A": 1.033, "effective_charge_of_an_anion_over_that_travel_e": -3.02, "images": {"charge_switched_uC_per_cm2": [0.0, 9.2, 22.3, 45.8, 79.8, 107.9, 142.2, 155.3, 170.0, 189.2, 202.6, 212.1, 219.2], "energy_meV_per_formula_unit": [0.0, 9.5, 37.3, 75.4, 90.7, 89.5, 94.8, 92.2, 81.8, 54.2, 27.9, 10.9, 5.0], "largest_force_left_eV_per_A": 0.06}}, "top": {"r²SCAN+rVV10": {"a_A": 3.386, "c_over_a": 1.299, "mean_u": 0.5291, "least_and_most_buckling_of_a_column_A": [-0.18, -0.08], "volume_per_cation_site_A3": 21.85, "by_element": {"Al": {"coordination": 4.2, "bond_A": 1.946, "bader_charge_e": 2.51}, "Sc": {"coordination": 4.7, "bond_A": 2.104, "bader_charge_e": 1.88}, "B": {"coordination": 3.0, "bond_A": 1.591, "bader_charge_e": 2.17}, "N": {"coordination": 4.0, "bond_A": 1.962, "bader_charge_e": -2.29}}}, "gap_eV": {"r²SCAN+rVV10": 1.95, "HSE06": 2.78}}}}, "lowest_free_path_found": {"search": "PET-MAD relaxed 10 paths, towards 1 reversed state. The one that was kept, by its r²SCAN+rVV10 top, began as the route by the layered hexagonal structure, taken by single columns. It has 18 high summits in PET-MAD, of which r²SCAN+rVV10 refined 1.", "barrier_meV_per_formula_unit": {"r²SCAN+rVV10": 55.1, "r²SCAN": 53.4, "PBEsol": 51.8, "LDA": 52.4, "HSE06": 51.5}, "r²SCAN+rVV10": {"barrier_eV_per_cell": 2.64, "barrier_over_the_lowest_uniform_one": 0.58, "columns_at_the_top": {"under a fifth of the way": 8, "on their way": 2, "over four fifths of the way": 14}}, "top": {"r²SCAN+rVV10": {"a_A": 3.284, "c_A": 4.933, "c_over_a": 1.502, "mean_u": 0.5243, "least_and_most_buckling_of_a_column_A": [-0.82, 0.58], "volume_per_cation_site_A3": 23.03, "by_element": {"Al": {"coordination": 3.9, "bond_A": 1.899, "bader_charge_e": 2.5}, "Sc": {"coordination": 4.1, "bond_A": 2.091, "bader_charge_e": 1.89}, "B": {"coordination": 3.0, "bond_A": 1.503, "bader_charge_e": 2.25}, "N": {"coordination": 3.6, "bond_A": 1.914, "bader_charge_e": -2.29}}}, "gap_eV": {"r²SCAN+rVV10": 3.18, "HSE06": 4.0}}}, "changes": {"from": "AlN with Sc on 33.3% of the cation sites, stress-free", "the barrier to uniform reversal by the layered hexagonal structure, in meV per formula unit": {"r²SCAN+rVV10": 13.5, "r²SCAN": 13.3, "PBEsol": 12.8, "LDA": 12.8, "HSE06": 13.9, "methods_agree_on_the_sign": "yes"}, "the barrier on the lowest free path found, in meV per formula unit": {"r²SCAN+rVV10": -4.9, "r²SCAN": -4.7, "HSE06": -5.4, "methods_agree_on_the_sign": "yes"}, "the polarisation that reverses by the layered hexagonal structure, in μC/cm²": {"r²SCAN+rVV10": -0.9, "r²SCAN": -0.9, "PBEsol": -0.9, "LDA": -1.0, "methods_agree_on_the_sign": "yes"}}, "r²SCAN+rVV10_structure_at_the_top_by_the_layered_hexagonal_structure": {"cell_A": [[10.159, 0.0, 0.0], [0.0, 11.73, 0.0], [0.0, 0.0, 8.799]], "fractional_positions": {"Al": "0.9989 0.0109 0.9641; 0.1615 0.2514 0.9659; 0.9981 0.1649 0.2163; 0.9952 0.0076 0.4669; 0.1587 0.2487 0.4648; 0.9951 0.1696 0.7147; 0.1564 0.4139 0.7088; 0.1535 0.9212 0.2216; 0.9930 0.5080 0.4698; 0.9926 0.6687 0.7237; 0.1592 0.9207 0.7086; 0.3280 0.1667 0.2153; 0.5034 0.4127 0.2161; 0.5052 0.2471 0.4596; 0.3351 0.4957 0.9606; 0.5065 0.7430 0.9617; 0.5052 0.9157 0.2171; 0.5090 0.7519 0.4700; 0.5093 0.9145 0.7144; 0.8344 0.2507 0.9631; 0.6749 0.1628 0.2275; 0.6721 0.9968 0.4611; 0.8355 0.2485 0.4688; 0.6735 0.1624 0.7057; 0.8366 0.4150 0.7092; 0.6686 0.5012 0.9603; 0.8454 0.9181 0.2252; 0.6715 0.4985 0.4735; 0.8399 0.7505 0.4675; 0.6762 0.6706 0.7088; 0.8364 0.9199 0.7066", "Sc": "0.1626 0.4194 0.2236; 0.9983 0.4990 0.9626; 0.1602 0.7553 0.9683; 0.1511 0.7489 0.4677; 0.3318 0.9947 0.9705; 0.5068 0.2484 0.9797; 0.3368 0.9987 0.4657; 0.3301 0.1694 0.7188; 0.5103 0.4129 0.7217; 0.3348 0.6665 0.2176; 0.3369 0.4927 0.4747; 0.3356 0.6710 0.7182; 0.6738 0.9996 0.9724; 0.8333 0.4179 0.2253; 0.8324 0.7562 0.9677; 0.6743 0.6649 0.2270", "B": "0.9979 0.6770 0.2082", "N": "0.9985 0.0070 0.2371; 0.1612 0.2397 0.2343; 0.9972 0.1680 0.4857; 0.1487 0.4128 0.4785; 0.9976 0.0051 0.7269; 0.1513 0.2548 0.7299; 0.9977 0.1727 0.9779; 0.1757 0.4118 0.9808; 0.9967 0.5430 0.2352; 0.1328 0.7456 0.2261; 0.9840 0.6613 0.5133; 0.1521 0.9249 0.4747; 0.9977 0.4965 0.7261; 0.1562 0.7603 0.7283; 0.9959 0.6668 0.9604; 0.1508 0.9279 0.9899; 0.3351 0.9970 0.2286; 0.5016 0.2456 0.2333; 0.3324 0.1793 0.4754; 0.5164 0.4075 0.4815; 0.3336 0.9875 0.7268; 0.5155 0.2387 0.7314; 0.3214 0.1714 0.9859; 0.5040 0.4259 0.9818; 0.3441 0.4910 0.2324; 0.5045 0.7589 0.2386; 0.3421 0.6725 0.4794; 0.5159 0.9125 0.4837; 0.3226 0.4901 0.7291; 0.5172 0.7530 0.7269; 0.3431 0.6605 0.9773; 0.5046 0.9010 0.9819; 0.6706 0.9959 0.2366; 0.8377 0.2410 0.2399; 0.6695 0.1628 0.4725; 0.8357 0.4151 0.4823; 0.6736 0.0008 0.7237; 0.8308 0.2499 0.7240; 0.6829 0.1699 0.9935; 0.8216 0.4102 0.9784; 0.6577 0.4929 0.2410; 0.8679 0.7485 0.2362; 0.6736 0.6668 0.4810; 0.8368 0.9169 0.4736; 0.6836 0.5084 0.7252; 0.8301 0.7601 0.7265; 0.6616 0.6590 0.9806; 0.8497 0.9266 0.9910"}}, "run_times": ["one route's r²SCAN+rVV10 relaxations and elastic bands in our DFT code, with starts and steps from PET-MAD (96 atoms): 1,595 s on 8 vCPUs (AMD EPYC).", "a search for paths with PET-MAD, and its r²SCAN+rVV10 saddles in our DFT code, 2 runs (96 atoms): 2,058 to 4,949 s each on 16 vCPUs (AMD EPYC, Intel Xeon).", "r²SCAN+rVV10 single points in our DFT code, with a search for lower electronic states and Bader charges (96 atoms): 430 s on 16 vCPUs (AMD EPYC).", "the phases, bands and saddle relaxed again in r²SCAN, in our DFT code, with steps from PET-MAD (96 atoms): 633 s on 8 vCPUs (AMD EPYC).", "r²SCAN single points in our DFT code, with a search for lower electronic states (96 atoms): 121 s on 16 vCPUs (AMD EPYC).", "the phases, bands and saddle relaxed again in PBEsol, in our DFT code, with steps from PET-MAD (96 atoms): 410 s on 8 vCPUs (AMD EPYC).", "PBEsol single points in our DFT code, with a search for lower electronic states (96 atoms): 64 s on 16 vCPUs (AMD EPYC).", "the phases, bands and saddle relaxed again in LDA, in our DFT code, with steps from PET-MAD (96 atoms): 435 s on 8 vCPUs (AMD EPYC).", "LDA single points in our DFT code, with a search for lower electronic states (96 atoms): 44 s on 16 vCPUs (AMD EPYC).", "HSE06 single points in our DFT code, with a search for lower electronic states (96 atoms): 34 s on one H200.", "r²SCAN+rVV10 single points in our DFT code, with a search for lower electronic states and Berry phases (96 atoms): 185 s on 16 vCPUs (AMD EPYC).", "r²SCAN single points in our DFT code, with a search for lower electronic states and Berry phases (96 atoms): 335 s on 16 vCPUs (AMD EPYC).", "PBEsol single points in our DFT code, with a search for lower electronic states and Berry phases (96 atoms): 59 s on 16 vCPUs (AMD EPYC).", "LDA single points in our DFT code, with a search for lower electronic states and Berry phases (96 atoms): 109 s on 16 vCPUs (AMD EPYC)."]}